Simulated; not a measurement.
{"formula": "Ca4ScS5", "space_group": "I4/mmm", "property": "optical response and colour of a metal", "method": {"name": "r²SCAN", "program": "dft", "known_error": "In our tests on 21 metals, its reflectance near 633 nm missed the measured one by 4 percentage points in the median, but by 19 to 28 in copper, TiN and AuAl₂, and in an earlier test by 38 in VN."}, "notes": ["The spectrum is that of independent particles, without local fields or spin–orbit coupling. The free electrons' damping isn't calculated, but taken as 0.1 eV. The transitions between bands are smeared by 0.1 eV, and their lifetimes, which would smooth peaks and dips, are left out.", "A reflectance is a flat surface's at normal incidence, and the colour is that of its mirror reflection in daylight. They and ε are means over polarisations. The film is free-standing and has that mean ε, and the sunlight is AM1.5G. The sphere is far smaller than the wavelength, and a value for a range is a mean over photon energy.", "The lowest plasmon is taken as the first energy at which ε₁ rises through zero with an ε₂ under 2, or under 5 if that zero is sharp. The strongest peak of energy loss can lie far higher."], "values": {"unscreened_plasma_energy_of_free_electrons_eV": 2.33, "least_unscreened_plasma_energy_over_polarisations_eV": 0.78, "polarisation_of_plasmon_and_onset": "across c", "lowest_plasmon_eV": 1.2, "interband_onset_eV": 3.61, "width_of_clear_window_above_plasmon_eV": 2.41, "reflectance_percent": {"450 nm": 14, "550 nm": 11, "633 nm": 9, "650 nm": 8}, "permittivity_at_633_nm": {"ε1": 3.3, "ε2": 0.22}, "interband_ε2": {"0.5 eV": 0.01, "0.75 eV": 8.1, "1 eV": 5.4, "1.25 eV": 2.2, "1.5 eV": 0.93, "2 eV": 0.21, "3 eV": 0.02, "5 eV": 5.1}, "colour_CIELAB": {"L*": 40, "a*": -2, "b*": -7, "C*": 7}, "sunlight_absorbed_by_an_opaque_piece_percent": 77, "daylight_through_a_10_nm_film_percent": 92, "width_of_hyperbolic_range_eV": 0.46, "absorption_of_a_small_sphere_in_water_um2_per_um3": {"400 to 700 nm": 1.2, "700 to 1350 nm": 15}, "mean_interband_ε2_from_800_to_2500_nm": 3.9}, "structure": {"cell": {"a": 3.95, "c": 27.971}, "sites": [["Ca", "4e", 0, 0, 0.1987], ["Ca", "4e", 0, 0, 0.4023], ["Sc", "2a", 0, 0, 0], ["S", "2b", 0, 0, 0.5], ["S", "4e", 0, 0, 0.0948], ["S", "4e", 0, 0, 0.3009]], "relaxed_in": "r²SCAN", "starting_structure": "a calculated one from the Alexandria database"}, "ground_state": {"method": "r²SCAN", "program": "dft", "energy_above_hull_meV_per_atom": 49, "magnetic_order": "none"}, "notes_on_the_results": {"notes": ["The free electrons' plasma energy is 2.33 eV (2.8 across c and 0.8 along c). The plasmon is given for light polarised across c, where the crystal conducts best. With the transitions between bands, the lowest plasmon lies at 1.20 eV, where that polarisation's ε₁ rises through zero and ε₂, with the free electrons' part, is 1.2. By axis, the lowest plasmons are: 1.20 eV across c and 1.50 eV (a zero at 0.19 eV is too damped) along c.", "Up to 8 eV, the mean ε₂ of the transitions between bands has local peaks of 12 at 0.8 eV and 0.55 at 2.3 eV. For light polarised across c, the ε₂ of the transitions between bands first reaches 1 at 3.61 eV. It stays under 1 from the plasmon up to 3.61 eV, which is a clear window of 2.41 eV.", "Between 0.5 and 5 eV, a small sphere of it in water absorbs with its most prominent peak at 0.92 eV, where its cross-section for each volume is 45 μm² per μm³ and ε is −3.4 + 1.5i for the polarisation that absorbs most. The sphere's plasmon needs ε₁ near −3.5 and a small ε₂.", "From 0.3 eV, the lowest energy that is looked at, to 0.76 eV the crystal is hyperbolic: ε₁ is negative for one polarisation and positive for another, and in both larger in size than ε₂. The loss matters least at 0.65 eV, where ε is −13 + 2.8i across c and 27 + 5.0i along c. Its upper end is set by the positive ε₁, and just beyond it ε is 26 + 28i along c."]}, "run_times": {"this_property": ["r²SCAN single point with independent-particle optics (10 atoms, 256 k-points, 128-point k-mesh for the optics, 129 bands, k·p interpolation between the k-points): 72 s on 4 vCPUs (AMD EPYC)."]}}